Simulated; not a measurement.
{"formula": "Hf2Ta2C3", "space_group": "C2/m", "property": "optical response and colour of a metal", "method": {"name": "r²SCAN", "program": "dft", "known_error": "In our tests on 21 metals, its reflectance near 633 nm missed the measured one by 4 percentage points in the median, but by 19 to 28 in copper, TiN and AuAl₂, and in an earlier test by 38 in VN."}, "notes": ["The spectrum is that of independent particles, without local fields or spin–orbit coupling. The free electrons' damping isn't calculated, but taken as 0.1 eV. The transitions between bands are smeared by 0.1 eV, and their lifetimes, which would smooth peaks and dips, are left out.", "A reflectance is a flat surface's at normal incidence, and the colour is that of its mirror reflection in daylight. They and ε are means over polarisations. The film is free-standing and has that mean ε, and the sunlight is AM1.5G. The sphere is far smaller than the wavelength, and a value for a range is a mean over photon energy.", "The lowest plasmon is taken as the first energy at which ε₁ rises through zero with an ε₂ under 2, or under 5 if that zero is sharp. The strongest peak of energy loss can lie far higher. Over 8 eV ε₁ often grazes zero, so the plasmon can be many eV wide, and another zero could have counted. Its energy hasn't been tested against measurement."], "structure": {"cell": {"a": 10.53, "b": 3.179, "c": 5.574, "beta": 98.57}, "sites": [["Hf", "4i", 0.1294, 0, 0.3758], ["Ta", "4i", 0.3728, 0, 0.1031], ["C", "2a", 0, 0, 0], ["C", "4i", 0.251, 0, 0.7554]], "relaxed_in": "r²SCAN", "starting_structure": "a calculated one from the Alexandria database"}, "values": {"unscreened_plasma_energy_of_free_electrons_eV": 3.59, "least_unscreened_plasma_energy_over_polarisations_eV": 2.81, "polarisation_of_plasmon_and_onset": "in the direction in which the crystal conducts best", "lowest_plasmon_eV": 21.87, "interband_onset_eV": null, "reflectance_percent": {"450 nm": 44, "550 nm": 47, "633 nm": 47, "650 nm": 48}, "permittivity_at_633_nm": {"ε1": 3.1, "ε2": 16}, "interband_ε2": {"0.5 eV": 52, "0.75 eV": 45, "1 eV": 33, "1.25 eV": 27, "1.5 eV": 23, "2 eV": 16, "3 eV": 12, "5 eV": 9.8}, "colour_CIELAB": {"L*": 74, "a*": -1, "b*": 3, "C*": 3}, "sunlight_absorbed_by_an_opaque_piece_percent": 46, "daylight_through_a_10_nm_film_percent": 28, "width_of_hyperbolic_range_eV": 0.0, "absorption_of_a_small_sphere_in_water_um2_per_um3": {"400 to 700 nm": 15, "700 to 1350 nm": 5.8}, "mean_interband_ε2_from_800_to_2500_nm": 35}, "ground_state": {"method": "r²SCAN", "program": "dft", "energy_above_hull_meV_per_atom": 63, "magnetic_order": "none"}, "notes_on_the_results": {"notes": ["The free electrons' plasma energy is 3.59 eV (4.1 at 3° from a, 3.7 along b and 2.8 nearly perpendicular to the ab plane). The plasmon is given for light polarised in the direction in which the crystal conducts best. That polarisation's ε₁ first rises through zero at 1.79 eV, but with an ε₂ of 19 that is too damped to count as a plasmon. The lowest zero that is sharp, or has little loss, is the plasmon at 21.87 eV.", "For light polarised in the direction in which the crystal conducts best, the ε₂ of the transitions between bands is already over 1 at 0.3 eV, the lowest energy that is looked at, so no onset is given. A clear window, in which it stays under 1 just above the plasmon, is looked for only where the plasmon lies under 5 eV.", "At 633 nm, depending on the polarisation, the reflectance runs from 45 to 50%, a contrast of 6 points by the unrounded values.", "The absorption of a small sphere of it in water has no strong, clear peak between 0.5 and 5 eV, but rises to 41 μm² per μm³ by 5 eV. The sphere's plasmon needs ε₁ near −3.5 and a small ε₂.", "From 0.39 eV to 1.80 eV, ε₁ is negative for one polarisation and positive for another, and that is the widest of several such stretches. But to count as hyperbolic it has to be larger in size than ε₂ in both, and no such range is 0.05 eV wide. Within that stretch it comes nearest at 0.69 eV, where ε is −20 + 53i nearly perpendicular to the bc plane and 9.0 + 47i at 3° from c.", "The remaining notes are on the crystal's structure and ground state.", "Another structure of this formula, one from Alexandria in space group C2/m too but with its atoms arranged differently, lies 24 meV per atom below the crystal."]}, "run_times": {"this_property": ["r²SCAN single point with independent-particle optics (7 atoms, 648 k-points, 50 empty bands): 15 min on 16 vCPUs (AMD EPYC)."]}}